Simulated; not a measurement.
{"formula": "Cu2MgSiTeSe3", "space_group": "Cm", "property": "Seebeck coefficient against doping and temperature", "of": {"carriers": "electrons"}, "method": {"name": "Boltzmann equation at a constant relaxation time, on HSE06's bands with spin–orbit coupling, as our own script fitted them to its levels and r²SCAN's", "program": "The DFT code and BoltzTraP2 26.3.1", "known_error": "In our only tests with gaps over 1 eV in r²SCAN, on three oxides and TiCoSb, whose gaps reach 2.2 eV, it fell short of all 14 measured coefficients, typically by a third."}, "notes": ["BoltzTraP2 interpolated the bands from 352 k-points that symmetry leaves distinct, and misses further points near the edges by about 1 meV.", "Each mass is that of one parabolic band with as many electrons and the same conductivity or Seebeck coefficient.", "The values without an axis are for grains of all orientations side by side. In so low a symmetry the axes are the conductivity's principal ones, which are found anew at each doping and temperature.", "While one sign of carrier conducts, the coefficient depends on how the relaxation time changes with energy, and not on its length. The second set of values has scattering in proportion to the density of states, which in doped crystals missed measurements by more, nearly always falling short, and sometimes had the wrong sign.", "Doping only moves the Fermi level in the static crystal's bands, which is crude at 10²¹ per cm³. Phonon drag and polarons are left out, and whether the crystal can be so doped or so heated isn't calculated.", "The remaining notes are on the crystal's structure and ground state.", "r²SCAN puts Cu's and Ag's filled d levels too high, so such a compound's gap is typically 0.6 to 1.1 eV too narrow, and can close."], "caution": "Some of these results are doubtful; see the notes after them.", "values": {"net_doping_per_cm3": [1e+18, 1e+19, 1e+20, 1e+21], "seebeck_coefficient_microvolt_per_K": {"300 K": [-273, -108, -49, null], "600 K": [-374, -194, -96, null], "900 K": [-458, -271, -144, null]}, "seebeck_coefficient_with_scattering_by_density_of_states_microvolt_per_K": {"300 K": [-220, -66, 13, null], "600 K": [-305, -122, 6, null], "900 K": [-362, -172, -20, null]}, "seebeck_coefficient_by_axis_microvolt_per_K": {"best conducting": {"300 K": [-273, -112, -56, null], "600 K": [-382, -203, -108, null], "900 K": [-474, -287, -161, null]}, "second": {"300 K": [-275, -108, -44, null], "600 K": [-372, -190, -85, null], "900 K": [-448, -260, -126, null]}, "third": {"300 K": [-269, -104, -45, null], "600 K": [-367, -186, -90, null], "900 K": [-449, -262, -139, null]}}, "conductivity_over_relaxation_time_1e18_per_ohm_m_s": {"300 K": [0.15, 1.4, 9.5, null], "600 K": [0.13, 1.3, 8.9, null], "900 K": [0.11, 1.1, 8.0, null]}, "conductivity_over_relaxation_time_by_axis_1e18_per_ohm_m_s": {"best conducting": {"300 K": [0.16, 1.5, 12, null], "600 K": [0.14, 1.4, 11, null], "900 K": [0.13, 1.2, 10, null]}, "second": {"300 K": [0.16, 1.5, 9.5, null], "600 K": [0.14, 1.3, 8.8, null], "900 K": [0.11, 1.1, 7.6, null]}, "third": {"300 K": [0.13, 1.2, 7.3, null], "600 K": [0.11, 1.0, 6.8, null], "900 K": [0.091, 0.86, 6.1, null]}}, "undoped_seebeck_coefficient_microvolt_per_K": {"900 K": -551}, "undoped_seebeck_coefficient_with_scattering_by_density_of_states_microvolt_per_K": {"900 K": -930}, "undoped_seebeck_coefficient_by_axis_microvolt_per_K": {"best conducting": {"900 K": -338}, "second": {"900 K": -660}, "third": {"900 K": -787}}, "undoped_conductivity_over_relaxation_time_1e18_per_ohm_m_s": {"900 K": 0.00012}, "undoped_conductivity_over_relaxation_time_by_axis_1e18_per_ohm_m_s": {"best conducting": {"900 K": 0.00015}, "second": {"900 K": 0.00011}, "third": {"900 K": 8.4e-05}}, "undoped_carriers_of_each_sign_per_cm3": {"900 K": 810000000000000.0}, "fermi_level_above_the_conduction_band_bottom_eV": {"300 K": [-0.01, 0.08, 0.3, null], "600 K": [-0.09, 0.05, 0.28, null], "900 K": [-0.2, -0.01, 0.23, null]}, "conductivity_mass_in_electron_masses": {"300 K": [0.19, 0.2, 0.3, null], "600 K": [0.21, 0.23, 0.32, null], "900 K": [0.25, 0.27, 0.35, null]}, "seebeck_mass_in_electron_masses": {"300 K": [0.18, 0.18, 0.36, null], "600 K": [0.2, 0.21, 0.37, null], "900 K": [0.25, 0.27, 0.41, null]}, "highest_power_factor_over_relaxation_time_1e10_W_per_m_K2_s": {"300 K": 3.0, "600 K": 12, "900 K": 26}, "doping_at_that_power_factor_per_cm3": {"300 K": 4e+20, "600 K": 5e+20, "900 K": 7e+20}, "seebeck_coefficient_at_that_power_factor_microvolt_per_K": {"300 K": -34, "600 K": -65, "900 K": -92}, "with_a_coefficient_of_at_least_100_microvolt_per_K": {"highest_power_factor_over_relaxation_time_1e10_W_per_m_K2_s": {"300 K": 1.6, "600 K": 7.6, "900 K": 25}, "doping_at_that_power_factor_per_cm3": {"300 K": 7e+18, "600 K": 8e+19, "900 K": 5e+20}, "seebeck_coefficient_at_that_power_factor_microvolt_per_K": {"300 K": -130, "600 K": -101, "900 K": -100}}, "gap_of_these_bands_eV": 1.7}, "structure": {"cell": {"a": 8.221, "b": 8.182, "c": 6.846, "beta": 125.95}, "sites": [["Cu", "4b", 0, 0.2374, 0], ["Mg", "2a", 0.4959, 0, 0.4671], ["Si", "2a", 0.9797, 0, 0.4823], ["Te", "2a", 0.3571, 0, 0.7535], ["Se", "2a", 0.885, 0, 0.7397], ["Se", "4b", 0.3611, 0.2746, 0.2292]], "relaxed_in": "r²SCAN", "starting_structure": "a calculated one from the Open Quantum Materials Database"}, "ground_state": {"method": "r²SCAN", "program": "dft", "energy_above_hull_meV_per_atom": 49, "magnetic_order": "none"}, "notes_on_the_results": {"notes": ["The bands are r²SCAN's, corrected by a fit to HSE06's own levels at 52 k-points. Near the edges the fit misses a point that is left out of it by about 6 meV, on average.", "The bands have a gap of 1.70 eV, against a gap of 1.08 eV in r²SCAN with spin–orbit coupling.", "Within 0.3 eV of their bottom, the conduction bands have minima at Γ (one valley) and at the zone-boundary point k = (0, 1, 0) (one valley, 0.25 eV higher). Here k is in the reciprocal axes of the conventional cell. Valleys with a barrier of under 15 meV between them count as one.", "The undoped values hang on the gap, and the coefficient above all on the assumption that electrons and holes have the same relaxation time. At 900 K they hold only for a perfect crystal, since a real one's defects can outnumber so few carriers. At 900 K the coefficient can be tens of μV/K off, since the sums count no state over 18 kT from the Fermi level. At 300 and 600 K the gap is too wide for the sums to give them.", "A null Seebeck coefficient at one doping is where the Fermi level would lie over 0.5 eV beyond the gap, which wasn't calculated.", "The highest power factor is sought among the dopings of 10¹⁷ to 10²¹ per cm³ that give the coefficient the carriers' own sign, and leave the Fermi level within 0.5 eV of the gap. At 300, 600 and 900 K it is still rising at one of those limits. At 300, 600 and 900 K its coefficient is under 100 μV/K in size, so the carriers' own conduction of heat would leave a poor thermoelectric."]}, "run_times": {"this_property": ["r²SCAN+SOC single point with band energies, 7 runs (8 atoms, 60 k-points): from 14 s (bands at 10 k-points) to 37 s (bands at 101 k-points) on 16 vCPUs (AMD EPYC), summing to 2.7 min.", "Gaussian-process model of a hybrid's correction to the bands, 4 runs: 2 to 3 s each on 4 vCPUs (AMD EPYC), summing to 9 s.", "HSE06+SOC single point with band energies, 3 runs (8 atoms, 3×3×3 k-mesh, light settings): from 1.9 min (bands at 12 k-points) to 2.2 min (bands at 18 k-points) on 16 vCPUs (AMD EPYC), summing to 6.1 min.", "BoltzTraP2, band interpolation and Boltzmann transport (8 atoms, 14 bands, 352 irreducible k-points): 29 s on 4 vCPUs (AMD EPYC).", "BoltzTraP2, band interpolation and search for valleys (8 atoms, 14 bands, 352 irreducible k-points): 20 s on 4 vCPUs (AMD EPYC).", "Together these used 2.4 vCPU-hours."]}}